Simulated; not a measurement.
{"property": "formation energy and charge levels of a defect in a 2D semiconductor or insulator", "host": "monolayer MoSe₂ (2H)", "formula": "MoSe2", "defect": "Fe on a site of Mo beside O on a site of Se", "symbol": "Fe_Mo–O_Se", "series": ["Atoms on a site of Mo, beside O on a site of Se, in monolayer MoSe₂, with what is put in changing", "Monolayers with Fe on the site of a cation beside O on the site of an anion, with the host changing"], "method": "Plane-wave PAW DFT in our DFT code, on a free-standing monolayer that repeats only in its plane, with no symmetry and no vibrations. r²SCAN+rVV10 made 81 rough relaxations in a cell of 48 sites at one k-point, from different sites, remade bonds, random moves and net spins, and from the lowest neutral shapes among 120 relaxations in a learned potential. The search had no starts from the learned potential PET-MAD. In 3,051 other cases its starts gave a neutral form over 0.1 eV (4% of a typical gap) below the other first starts' in 1.0%, and such a form of another defect in 2.4%. That test covered only neutral states. r²SCAN+rVV10 relaxed the lowest few at each charge in the main cell of 108 sites at Γ, and HSE06, which has no dispersion here, relaxed the lowest few of those, and each charge's shape at the next. r²SCAN+rVV10 also tried HSE06's lowest. rev-vdW-DF2 relaxed only r²SCAN+rVV10's lowest, or failing that HSE06's. Each of these three functionals has its own lattice, which is held. Forces were brought under 0.025 eV/Å. The charges from −2 to +2 were tried. The screened hybrid is a single point on HSE06's structure. It is r²SCAN with a share of exact exchange that follows the sheet's calculated screening, from 6% at short range to 100% at long range. Spin–orbit coupling is only in the values that name it, which are single points with any moment along the normal. Each listed charge's lowest state in the main cell was tested by our DFT code's search for lower electronic states. A charged cell is corrected to a lone defect by our own form of the dielectric-slab correction (after Komsa and others, Phys. Rev. X 4, 031044), with r²SCAN+rVV10's static polarisabilities and the far atoms' potentials.", "lab_check_and_known_error": "This kind missed its lab check for levels, sites and ionisation energies, and passed it for the type of doping. The levels were measured by tunnelling in Mo and W dichalcogenides on substrates, while these sheets are free, and are themselves uncertain by 0.1 to 0.35 eV. With spin–orbit shifts added, HSE06's one-electron levels missed 21 measured depths by 0.30 eV on average (14% of the gap, against a mark of 10%), mostly by being shallower, and ordered 87% of clearly different pairs rightly. Its charge transition levels missed 12 by 0.29 eV (15%), the screened hybrid's by 0.27 (14%), and both ordered only 55% rightly. HSE06 had the measured type of doping in 24 of 26 cases, and the site, shape or spin in 10 of 14, some of them measured on thicker crystals, and two hosts' ionisation energies missed by 3% on average. Before doubtful measurements were set aside those were 25 of 29, 10 of 15 and, for three hosts, 6%. No formation energy was checked against a measurement. In r²SCAN+rVV10, and mostly in Mo and W dichalcogenides, a cell about twice as large moved formation energies and levels by 0.02 eV on average (under 1% of the mean energy or gap), though a shallow carrier's can move by 0.2. In that functional VASP repeated 49 formation energies to 0.02 eV on average (0.7% of their mean size), and 99 levels to under 0.01 eV (0.3% of the gap). In 59 cases from across this kind, a search with three times the starts found an HSE06 state that was over 0.1 eV lower (4% of a typical gap) at 10 of 195 charges, by up to 0.85 eV, though at none in a Mo or W dichalcogenide.", "definitions": "A defect counts as named while its guests stay near their sites and no other atom leaves its own by most of a bond. Other defects of the same atoms, such as swaps, weren't searched in full. Charge transition levels are thermodynamic, between the lowest shapes and spins found at each charge, and include the weakly screened energy of charging a sheet in vacuum. Of the band gaps, only the screened hybrid's and G₀W₀'s have that energy too, so a level just beyond another method's edge (a negative depth) can be inside a free sheet's gap. The screened hybrid's depths can be a few tenths of an eV too large, as its gap is mostly wider than G₀W₀'s and lacks spin–orbit coupling. A substrate or a dielectric would narrow the gap, and make donors and acceptors shallower. A carrier spreads over the cell if its mean weight on the outer half of the atoms is over 60% of that on all. A charge that is only such a carrier isn't counted, and a method that doesn't hold a charge has no value for its levels. A defect that is positive at mid-gap acts as a donor, and one that is negative as an acceptor, while a neutral one may still be a deep trap. There two charges are given where a level lies within 0.1 eV, and a neutral defect's spread carrier counts as given up. The screening length is 2π times the in-plane polarisability. One-electron levels are Kohn–Sham eigenvalues above that method's valence band, aligned by the far atoms with no charge correction. They're among the ten bands on either side of the last filled one, less those that spread over the cell. Without spin or spin–orbit coupling each holds two electrons. HSE06's solid reservoirs have r²SCAN+rVV10's cells, which are scaled to its own minimum unless they hold layers, chains or molecules. In a limit that is rich in one of the host's elements, the monolayer sets the other's, and no further compound is considered. A method in which the monolayer is unstable against its elements has no such limits. Heights count from the bent sheet, and nearest atoms are in Å from the defect's middle, with z along the normal. Moments are Hirshfeld's. A small v is a vacancy.", "notes": ["The functionals differ over magnetic metals, and HSE06 suits them least, so formation energies from metallic Fe are less sure, though the levels don't rest on that. In HSE06, r²SCAN+rVV10 and rev-vdW-DF2 that metal has 2.9, 2.6 and 2.1 μB, and a cohesion of 3.3, 4.9 and 5.0 eV an atom.", "Fe_Mo–O_Se(+1) has opposed moments in HSE06, which favours them, so it may be a broken-symmetry stand-in for the true spin state. Its largest moment is 3.3 μB there, and 2.5 in r²SCAN+rVV10.", "Fe_Mo–O_Se(+1) ended with other moments in rev-vdW-DF2 than it started with.", "Fe_Mo–O_Se(0) has opposed moments in HSE06, which favours them, so it may be a broken-symmetry stand-in for the true spin state. Its largest moment is 3.6 μB there, and 2.8 in r²SCAN+rVV10.", "Fe_Mo–O_Se(-1) has opposed moments in HSE06, which favours them, so it may be a broken-symmetry stand-in for the true spin state. Its largest moment is 3.6 μB there, and 3.3 in r²SCAN+rVV10.", "Fe_Mo–O_Se(-1) ended with other moments in rev-vdW-DF2 than it started with.", "Fe_Mo–O_Se(-2) has opposed moments in HSE06, which favours them, so it may be a broken-symmetry stand-in for the true spin state. Its largest moment is 3.7 μB there, and 3.4 in r²SCAN+rVV10.", "Fe_Mo–O_Se(-2) ended with other moments in rev-vdW-DF2 than it started with.", "In HSE06 the level to the charge +2 lies well inside the valence band, and isn't listed.", "In the screened hybrid the charge -2 is stable over less than 0.15 eV, which is within the method's error."], "host_values": {"lattice_constants_Å": {"HSE06": [3.281], "r²SCAN+rVV10": [3.304], "rev-vdW-DF2": [3.304]}, "bonds_in_HSE06_Å": {"Mo–Se": [2.51]}, "band_gap_eV": {"HSE06": 1.98, "screened hybrid": 2.44, "r²SCAN+rVV10": 1.57, "rev-vdW-DF2": 1.49, "r²SCAN+rVV10 with spin–orbit coupling": 1.46, "G₀W₀ from r²SCAN, on HSE06's structure": 2.18}, "valence_band_from_the_vacuum_eV": {"HSE06": -5.72, "screened hybrid": -5.99, "r²SCAN+rVV10": -5.58, "rev-vdW-DF2": -5.53, "r²SCAN+rVV10 with spin–orbit coupling": -5.48}, "static_screening_length_in_r²SCAN+rVV10_Å": 49.5, "carriers_trapped_by_the_perfect_sheet": {"about": "In the same cells and methods, the sheet with no defect was searched for a pair of holes or of electrons that traps itself, from joined atoms and broken bonds, and in HSE06 for a single carrier, from a few distortions. A positive depth means that they are lower trapped than in the band, and a negative one that the state is metastable. No barrier to trapping was calculated, and none of this was checked against a measurement.", "states": [{"carriers": "an electron", "structure_in_HSE06": "No bond is made or broken. The largest moment is 0.53 μB, on Mo.", "transition": "(0/-1)", "below_the_conduction_band_eV": {"HSE06": -0.29, "screened hybrid": -0.07}}]}, "formation_energy_eV_per_formula_unit": {"HSE06": -2.31, "r²SCAN+rVV10": -2.05, "rev-vdW-DF2": -1.85}}, "formation_energy_when_neutral_eV": {"from bcc Fe, O₂ gas, bcc Mo and solid Se (P3_121)": {"HSE06": 1.78, "r²SCAN+rVV10": 1.37, "rev-vdW-DF2": 1.08}, "on the two limits": "They are lower bounds, since a guest's own compounds with the host's elements may form first, which can raise them by several eV.", "Mo-rich, with Fe from bcc Fe and O from O₂ gas": {"HSE06": 0.62, "r²SCAN+rVV10": 0.34, "rev-vdW-DF2": 0.15}, "Se-rich, with Fe from bcc Fe and O from O₂ gas": {"HSE06": -0.53, "r²SCAN+rVV10": -0.68, "rev-vdW-DF2": -0.77}}, "energy_to_part_it_into_its_two_neutral_defects_eV": {"HSE06": 0.16, "r²SCAN+rVV10": 0.02, "rev-vdW-DF2": -0.3}, "charge_with_the_Fermi_level_at_mid_gap": {"HSE06": "0", "screened hybrid": "0", "r²SCAN+rVV10": "0", "rev-vdW-DF2": "0"}, "charges_stable_within_the_gap": {"HSE06": [1, 0, -1], "screened hybrid": [1, 0, -1, -2]}, "charge_transition_levels": [{"transition": "(+1/0)", "from_the_vacuum_eV": {"HSE06": -5.53, "screened hybrid": -5.39, "r²SCAN+rVV10": -5.41, "rev-vdW-DF2": -5.1, "r²SCAN+rVV10 with spin–orbit coupling": -5.41}, "above_the_valence_band_eV": {"HSE06": 0.2, "screened hybrid": 0.59, "r²SCAN+rVV10": 0.17, "rev-vdW-DF2": 0.43, "r²SCAN+rVV10 with spin–orbit coupling": 0.08}, "below_the_conduction_band_eV": {"HSE06": 1.78, "screened hybrid": 1.84, "r²SCAN+rVV10": 1.4, "rev-vdW-DF2": 1.06, "r²SCAN+rVV10 with spin–orbit coupling": 1.39}}, {"transition": "(0/-1)", "from_the_vacuum_eV": {"HSE06": -4.59, "screened hybrid": -4.59, "r²SCAN+rVV10": -4.49, "rev-vdW-DF2": -4.44, "r²SCAN+rVV10 with spin–orbit coupling": -4.49}, "above_the_valence_band_eV": {"HSE06": 1.13, "screened hybrid": 1.4, "r²SCAN+rVV10": 1.09, "rev-vdW-DF2": 1.1, "r²SCAN+rVV10 with spin–orbit coupling": 0.99}, "below_the_conduction_band_eV": {"HSE06": 0.84, "screened hybrid": 1.04, "r²SCAN+rVV10": 0.48, "rev-vdW-DF2": 0.4, "r²SCAN+rVV10 with spin–orbit coupling": 0.47}}, {"transition": "(-1/-2)", "from_the_vacuum_eV": {"HSE06": -3.65, "screened hybrid": -3.63, "r²SCAN+rVV10": -3.65, "rev-vdW-DF2": -3.55, "r²SCAN+rVV10 with spin–orbit coupling": -3.64}, "above_the_valence_band_eV": {"HSE06": 2.07, "screened hybrid": 2.36, "r²SCAN+rVV10": 1.93, "rev-vdW-DF2": 1.98, "r²SCAN+rVV10 with spin–orbit coupling": 1.84}, "below_the_conduction_band_eV": {"HSE06": -0.1, "screened hybrid": 0.08, "r²SCAN+rVV10": -0.36, "rev-vdW-DF2": -0.49, "r²SCAN+rVV10 with spin–orbit coupling": -0.38}, "notes_on_the_results": {"caution": ["In HSE06 and the screened hybrid the perfect sheet's own level for trapped electrons is deeper than this one or within 0.2 eV of it, so in this step the defect holds them little better, if at all."]}}], "agreement_of_the_methods": "HSE06, r²SCAN+rVV10 and rev-vdW-DF2 agree on the sign of the formation energy from the elements, and span 0.70 eV, or 39% of the largest. HSE06, screened hybrid, r²SCAN+rVV10 and rev-vdW-DF2 agree on its charge at mid-gap. From the vacuum, the 4 functionals' (+1/0) levels span 0.43 eV, or 22% of HSE06's gap. From the vacuum, the 4 functionals' (0/-1) levels span 0.15 eV, or 8% of HSE06's gap. From the vacuum, the 4 functionals' (-1/-2) levels span 0.10 eV, or 5% of HSE06's gap.", "states": [{"charge": 1, "method": "HSE06", "net_spin_μB": 1, "structure": "One Fe lies 0.05 Å along the normal and 0.15 Å sideways from a site of Mo, with 1 O at 2.09 Å, 5 Se at 2.48 (×2), 2.50 (×2) and 2.60 Å and 4 Mo at 3.10 (×2) and 3.28 (×2) Å. One O lies 0.71 Å inwards and 0.10 Å sideways from a site of Se, with 2 Mo at 2.01 Å and 1 Fe at 2.09 Å. The two sites are 2.51 Å apart. The Fe and the O are 2.08 Å apart.", "largest_moments_μB": ["Fe 3.26", "Mo -0.39", "Mo -0.39", "Mo -0.34", "Mo -0.33", "Mo -0.32", "Mo -0.32"], "Bader_charges_e": ["Fe +1.02", "O -1.12"], "one_electron_levels_in_the_gap_eV": {"HSE06": ["0.79: up, empty, 80% on Se, 12% on Fe, 8% on Mo", "0.91: up, empty, 64% on Mo, 31% on Se", "1.15: up, empty, 60% on Mo, 35% on Se", "1.26: up, empty, 67% on Mo, 26% on Se", "1.65: down, empty, 76% on Mo, 22% on Se", "1.85: down, empty, 57% on Mo, 28% on Fe, 15% on Se", "1.96: down, empty, 49% on Mo, 27% on Fe, 23% on Se"], "r²SCAN+rVV10 with spin–orbit coupling": ["0.49: empty", "0.63: empty", "0.69 (×2): empty", "1.00: empty", "1.17: empty", "1.30 (×2): empty"]}, "charge_correction_eV": 0.69, "nearest_atoms": ["Fe 0.00 -0.92 -0.11", "O 0.00 0.92 0.86", "Mo -1.52 1.77 -0.13", "Mo 1.52 1.77 -0.13", "Se 1.55 -1.95 1.55", "Se -1.55 -1.95 1.55", "Se 1.60 -2.03 -1.65", "Se -1.60 -2.03 -1.65", "Se 0.00 0.91 -1.95", "Se 3.16 0.84 1.58", "Se -3.16 0.84 1.58", "Se -1.60 3.62 1.58", "Se 1.60 3.62 1.58", "Mo 3.28 -1.07 -0.04", "Mo -3.28 -1.07 -0.04", "Mo 1.66 -3.96 -0.02", "Mo -1.66 -3.96 -0.02", "Mo 0.00 4.62 -0.07"], "next_states_found": [{"higher_by_eV": {"HSE06": 0.16}, "net_spin_μB": 3, "structure": "One Fe lies 0.27 Å sideways from a site of Mo, with 1 O at 2.01 Å, 5 Se at 2.52 (×4) and 2.59 Å and 4 Mo at 3.02 (×2) and 3.28 (×2) Å. One O lies 0.71 Å inwards and 0.15 Å sideways from a site of Se, with 1 Fe at 2.01 Å and 2 Mo at 2.01 Å. The two sites are 2.52 Å apart. The Fe and the O are 2.01 Å apart. Its moments are opposed (a broken-symmetry state), so this isn't a true gap between multiplets."}, {"higher_by_eV": {"HSE06": 0.35}, "net_spin_μB": 3, "structure": "One Fe lies 0.16 Å sideways from a site of Mo, with 1 O at 2.12 Å, 5 Se at 2.45 (×2), 2.49, 2.51 and 2.66 Å and 4 Mo at 3.07, 3.15, 3.28 and 3.33 Å. One O lies 0.75 Å inwards and 0.07 Å sideways from a site of Se, with 2 Mo at 2.00 and 2.02 Å and 1 Fe at 2.12 Å. The two sites are 2.51 Å apart. The Fe and the O are 2.12 Å apart. Its moments are opposed (a broken-symmetry state), so this isn't a true gap between multiplets."}]}, {"charge": 0, "method": "HSE06", "net_spin_μB": 2, "structure": "One Fe lies 0.18 Å sideways from a site of Mo, with 1 O at 2.06 Å, 5 Se at 2.57 Å and 4 Mo at 3.08 (×2) and 3.31 (×2) Å. One O lies 0.71 Å inwards and 0.11 Å sideways from a site of Se, with 2 Mo at 2.01 Å and 1 Fe at 2.06 Å. The two sites are 2.52 Å apart. The Fe and the O are 2.06 Å apart.", "largest_moments_μB": ["Fe 3.57", "Mo -0.42", "Mo -0.42", "Mo -0.41", "Mo -0.41", "Mo -0.33", "Mo -0.33"], "Bader_charges_e": ["Fe +1.15", "O -1.13"], "one_electron_levels_in_the_gap_eV": {"HSE06": ["0.30: up, filled, 82% on Se, 9% on Mo, 8% on Fe", "1.12: up, empty, 65% on Mo, 31% on Se", "1.27: up, empty, 61% on Mo, 34% on Se", "1.48: up, empty, 68% on Mo, 27% on Se", "1.70: down, empty, 77% on Mo, 22% on Se"], "r²SCAN+rVV10 with spin–orbit coupling": ["0.04: filled", "0.30: filled", "0.79 (×2): empty", "0.84: empty", "1.28: empty"]}, "nearest_atoms": ["Fe 0.00 -0.91 -0.10", "O 0.00 0.91 0.86", "Mo -1.52 1.77 -0.13", "Mo 1.52 1.77 -0.13", "Se 1.62 -1.99 1.59", "Se -1.62 -1.99 1.59", "Se -1.66 -2.06 -1.69", "Se 1.66 -2.06 -1.69", "Se 0.00 0.89 -1.95", "Se 3.16 0.81 1.57", "Se -3.16 0.81 1.57", "Se -1.60 3.60 1.58", "Se 1.60 3.60 1.58", "Mo 3.30 -1.10 -0.04", "Mo -3.30 -1.10 -0.04", "Mo 1.67 -3.95 -0.02", "Mo -1.67 -3.95 -0.02", "Mo 0.00 4.60 -0.07"], "next_states_found": [{"higher_by_eV": {"HSE06": 0.08}, "net_spin_μB": 2, "structure": "One Fe lies 0.05 Å along the normal and 0.20 Å sideways from a site of Mo, with 1 O at 2.07 Å, 5 Se at 2.47 (×2), 2.49 (×2) and 2.62 Å and 4 Mo at 3.07 (×2) and 3.26 (×2) Å. One O lies 0.72 Å inwards and 0.14 Å sideways from a site of Se, with 2 Mo at 2.00 Å and 1 Fe at 2.07 Å. The two sites are 2.51 Å apart. The Fe and the O are 2.08 Å apart. Its moments are opposed (a broken-symmetry state), so this isn't a true gap between multiplets."}, {"higher_by_eV": {"HSE06": 0.13}, "net_spin_μB": 4, "structure": "One Fe lies 0.27 Å sideways from a site of Mo, with 1 O at 2.00 Å, 5 Se at 2.59 Å and 4 Mo at 3.02 (×2) and 3.30 (×2) Å. One O lies 0.71 Å inwards and 0.15 Å sideways from a site of Se, with 1 Fe at 2.00 Å and 2 Mo at 2.01 Å. The two sites are 2.51 Å apart. The Fe and the O are 2.01 Å apart. Its moments are opposed (a broken-symmetry state), so this isn't a true gap between multiplets."}]}, {"charge": -1, "method": "HSE06", "net_spin_μB": 3, "structure": "One Fe lies 0.05 Å along the normal and 0.23 Å sideways from a site of Mo, with 1 O at 2.05 Å, 5 Se at 2.55 (×2), 2.57 (×2) and 2.60 Å and 4 Mo at 3.06 (×2) and 3.29 (×2) Å. One O lies 0.72 Å inwards and 0.14 Å sideways from a site of Se, with 2 Mo at 2.00 Å and 1 Fe at 2.05 Å. The two sites are 2.51 Å apart. The Fe and the O are 2.06 Å apart.", "largest_moments_μB": ["Fe 3.59", "Mo -0.43", "Mo -0.43", "Mo -0.29", "Mo -0.29", "Se 0.12", "Se 0.09"], "Bader_charges_e": ["Fe +1.16", "O -1.13"], "one_electron_levels_in_the_gap_eV": {"HSE06": ["0.50 (×2): up, filled, 58% on Se, 36% on Mo, 6% on Fe", "1.45 (×2): up, empty, 63% on Mo, 31% on Se", "0.05: down, filled, 66% on Mo, 25% on Se, 6% on Fe", "0.36: down, filled, 59% on Mo, 28% on Se, 11% on Fe"], "r²SCAN+rVV10 with spin–orbit coupling": ["0.18: filled", "0.28: filled", "0.49: filled", "0.61: filled", "0.97 (×2): empty"]}, "charge_correction_eV": 0.74, "nearest_atoms": ["Fe 0.00 -0.91 -0.12", "O 0.00 0.91 0.85", "Mo -1.52 1.75 -0.15", "Mo 1.52 1.75 -0.15", "Se 1.58 -2.03 1.57", "Se -1.58 -2.03 1.57", "Se 1.63 -2.10 -1.68", "Se -1.63 -2.10 -1.68", "Se 0.00 0.91 -1.98", "Se 3.15 0.77 1.56", "Se -3.15 0.77 1.56", "Se -1.60 3.57 1.58", "Se 1.60 3.57 1.58", "Mo 3.28 -1.16 -0.05", "Mo -3.28 -1.16 -0.05", "Mo 1.62 -4.02 -0.02", "Mo -1.62 -4.02 -0.02", "Mo 0.00 4.57 -0.08"], "next_states_found": [{"higher_by_eV": {"HSE06": 0.24}, "net_spin_μB": 5, "structure": "One Fe lies 0.24 Å sideways from a site of Mo, with 1 O at 2.00 Å, 5 Se at 2.59 (×4) and 2.61 Å and 4 Mo at 3.01, 3.08, 3.28 and 3.34 Å. One O lies 0.73 Å inwards and 0.12 Å sideways from a site of Se, with 2 Mo at 1.99 and 2.04 Å and 1 Fe at 2.00 Å. The two sites are 2.52 Å apart. The Fe and the O are 2.00 Å apart. Its moments are opposed (a broken-symmetry state), so this isn't a true gap between multiplets."}]}, {"charge": -2, "method": "HSE06", "net_spin_μB": 4, "structure": "One Fe lies 0.05 Å along the normal and 0.19 Å sideways from a site of Mo, with 1 O at 2.05 Å, 5 Se at 2.54 (×2), 2.56 and 2.59 (×2) Å and 4 Mo at 3.06, 3.11, 3.30 and 3.32 Å. One O lies 0.73 Å inwards and 0.12 Å sideways from a site of Se, with 2 Mo at 1.98 and 2.03 Å and 1 Fe at 2.05 Å. The two sites are 2.51 Å apart. The Fe and the O are 2.06 Å apart.", "largest_moments_μB": ["Fe 3.66", "Mo -0.41", "Mo -0.28", "Mo 0.26", "Mo 0.22", "Mo -0.20", "Se 0.14"], "Bader_charges_e": ["Fe +1.19", "O -1.13"], "one_electron_levels_in_the_gap_eV": {"HSE06": ["0.12: up, filled, 60% on Se, 26% on Mo, 8% on Fe, 6% on O", "0.63 (×2): up, filled, 60% on Se, 34% on Mo, 6% on Fe", "0.77: up, filled, 61% on Mo, 33% on Se", "1.59: up, empty, 63% on Mo, 31% on Se", "0.18: down, filled, 61% on Mo, 27% on Se, 10% on Fe", "0.29: down, filled, 63% on Mo, 26% on Se, 9% on Fe", "0.58: down, filled, 54% on Mo, 28% on Se, 15% on Fe"], "r²SCAN+rVV10 with spin–orbit coupling": ["0.07: filled", "0.26: filled", "0.33: filled", "0.51: filled", "0.62: filled", "0.76: filled", "0.80: filled", "1.11: empty"]}, "charge_correction_eV": 2.94, "nearest_atoms": ["Fe -0.01 -0.91 -0.12", "O 0.01 0.91 0.84", "Mo -1.48 1.77 -0.14", "Mo 1.58 1.76 -0.15", "Se 1.58 -1.97 1.56", "Se -1.62 -2.03 1.58", "Se 1.62 -2.05 -1.69", "Se -1.66 -2.09 -1.68", "Se 0.03 0.91 -1.98", "Se -3.13 0.79 1.55", "Se 3.18 0.81 1.57", "Se 1.61 3.59 1.58", "Se -1.58 3.60 1.58", "Mo 3.30 -1.07 -0.06", "Mo -3.30 -1.15 -0.04", "Mo 1.64 -3.97 -0.02", "Mo -1.66 -4.00 -0.02", "Mo 0.01 4.60 -0.07"], "next_states_found": [{"higher_by_eV": {"HSE06": 0.21}, "net_spin_μB": 6, "structure": "One Fe lies 0.26 Å sideways from a site of Mo, with 1 O at 1.98 Å, 5 Se at 2.55 and 2.59 (×4) Å and 4 Mo at 3.02 (×2) and 3.33 (×2) Å. One O lies 0.71 Å inwards and 0.10 Å sideways from a site of Se, with 1 Fe at 1.98 Å and 2 Mo at 2.03 Å. The two sites are 2.52 Å apart. The Fe and the O are 1.98 Å apart."}, {"higher_by_eV": {"HSE06": 0.61}, "net_spin_μB": 2, "structure": "One Fe lies 0.08 Å sideways from a site of Mo, with 1 O at 2.15 Å, 5 Se at 2.45 (×4) and 2.79 Å and 6 Mo at 3.17, 3.24, 3.29, 3.35, 3.39 and 3.41 Å. One O lies 0.78 Å inwards and 0.11 Å sideways from a site of Se, with 2 Mo at 1.96 and 2.02 Å and 1 Fe at 2.15 Å. The two sites are 2.52 Å apart. The Fe and the O are 2.14 Å apart. Its moments are opposed (a broken-symmetry state), so this isn't a true gap between multiplets."}]}], "lowest_neutral_shapes_of_the_search": [{"method": "r²SCAN+rVV10, roughly, in the small cell", "above_the_lowest_eV": 0.0, "net_spin_μB": 2, "structure": "One Fe lies 0.05 Å along the normal and 0.15 Å sideways from a site of Mo, with 1 O at 2.12 Å, 5 Se at 2.43, 2.46 (×2), 2.48 and 2.65 Å and 4 Mo at 3.12 (×2) and 3.27 (×2) Å. One O lies 0.71 Å inwards and 0.12 Å sideways from a site of Se, with 2 Mo at 2.00 Å and 1 Fe at 2.12 Å. The two sites are 2.53 Å apart. The Fe and the O are 2.12 Å apart."}, {"method": "r²SCAN+rVV10, roughly, in the small cell", "above_the_lowest_eV": 0.29, "net_spin_μB": 0, "structure": "One Fe lies 0.10 Å along the normal and 0.39 Å sideways from a site of Mo, with 1 O at 1.93 Å, 5 Se at 2.34, 2.44 (×2) and 2.49 (×2) Å and 4 Mo at 2.90 (×2), 3.27 and 3.29 Å. One O lies 0.69 Å inwards and 0.09 Å sideways from a site of Se, with 1 Fe at 1.93 Å and 2 Mo at 2.02 Å. Around a taken site of Mo, Se–Se has closed from 3.30 to 2.86 Å. The two sites are 2.52 Å apart. The Fe and the O are 1.92 Å apart."}, {"method": "r²SCAN+rVV10, roughly, in the small cell", "above_the_lowest_eV": 2.36, "net_spin_μB": 2, "structure": "One Fe lies 0.08 Å along the normal and 0.35 Å sideways from a site of Mo, with 1 O at 1.97 Å, 5 Se at 2.38 (×3), 2.60 and 2.77 Å and 4 Mo at 3.03, 3.07, 3.26 and 3.40 Å. One O lies 0.37 Å from the sheet's middle plane, in a hollow, with 2 Mo at 1.94 and 2.18 Å and 1 Fe at 1.97 Å. A site of Se is empty, and around it Mo–Mo is 3.33 Å, against 3.30 Å in the perfect sheet. The two sites are 2.53 Å apart. The Fe and the O are 1.97 Å apart."}], "run_times": ["r²SCAN+rVV10 single point in our DFT code (48 atoms): 16 s on 4 vCPUs (AMD EPYC).", "r²SCAN+rVV10 rough relaxations of the search, up to eight in turn, in our DFT code, 20 runs (48 atoms): 89 to 1,953 s each on 4 vCPUs (AMD EPYC 9755).", "relaxations with a learned potential, and not DFT (48 atoms): 3 s on one shared H100.", "r²SCAN+rVV10 single point in our DFT code, 7 runs (108 atoms): 47 to 401 s each on 16 vCPUs (AMD EPYC, AMD EPYC 9755, Intel Xeon 6975P-C, Intel Xeon Platinum 8488C).", "r²SCAN+rVV10 relaxation in our DFT code, 21 runs (108 atoms): 149 to 1,242 s each on 16 vCPUs (AMD EPYC 9755, Intel Xeon 6975P-C, Intel Xeon Platinum 8375C, Intel Xeon Platinum 8488C).", "HSE06 single point in our DFT code (108 atoms): 20 s on one H200.", "HSE06 relaxation in our DFT code, 20 runs (108 atoms): 16 to 91 s each on one H100.", "HSE06 search for a lower electronic state in our DFT code, 5 runs (108 atoms): 72 to 150 s each on one H100.", "r²SCAN+rVV10 search for a lower electronic state in our DFT code, 6 runs (108 atoms): 652 to 2,390 s each on 16 vCPUs (AMD EPYC 9755, Intel Xeon 6975P-C).", "screened hybrid single point in our DFT code (108 atoms): 43 s on one H200.", "screened hybrid single point with a search for a lower electronic state in our DFT code, 5 runs (108 atoms): 138 to 217 s each on one H100.", "rev-vdW-DF2 single point in our DFT code (108 atoms): 37 s on 16 vCPUs (AMD EPYC).", "rev-vdW-DF2 relaxation with a search for a lower electronic state in our DFT code, 5 runs (108 atoms): 389 to 761 s each on 16 vCPUs (AMD EPYC 9755, Intel Xeon 6975P-C).", "r²SCAN+rVV10 spin–orbit single point in our DFT code (108 atoms): 20 s on one H200.", "r²SCAN+rVV10 spin–orbit single point with a search for a lower electronic state in our DFT code, 5 runs (108 atoms): 49 to 73 s each on one H100."]}